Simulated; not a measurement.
{"formula": "Sr2Bi2O2S3", "space_group": "C2/m", "property": "dielectric response", "method": {"name": "r²SCAN perturbation theory, at 0 K", "program": "dft", "known_error": "In our tests of r²SCAN on salts of Pb or Bi, without spin–orbit coupling, the static permittivity was typically 17% from the measured one and up to 68% (12 crystals), and no electronic permittivity under 10 was compared with a measurement."}, "notes": ["The indices and the reflectance, at normal incidence, hold well below the gap and above the vibrations, and the polarisability is by Clausius and Mossotti's relation. A single permittivity is a mean over directions, and the single index and the reflectance follow from the mean electronic permittivity. The principal indices are listed lowest first, and the birefringence is their spread.", "Tensors have x along a and y in the plane of a and b, and a Born tensor is that of the atom at its site's listed position, with a row for each direction of the field. An element's sites are numbered in the structure's order.", "The listed frequencies are harmonic, at Γ and transverse, with each degenerate set given once. Stability away from Γ wasn't calculated.", "The remaining notes are on the crystal's structure and ground state.", "Without spin–orbit coupling, the gap in r²SCAN of a compound of Pb, Bi or Po can be far wider than the real one, as it is in PbTe and Bi₂Te₃.", "With spin–orbit coupling a gap in r²SCAN is usually too narrow, so it needn't be nearer the real one than the gap without."], "structure": {"cell": {"a": 13.143, "b": 3.981, "c": 9.514, "beta": 124.19}, "sites": [["Sr", "4i", 0.0981, 0, 0.3913], ["Bi", "4i", 0.3079, 0, 0.8642], ["O", "4i", 0.313, 0, 0.6509], ["S", "2a", 0, 0, 0], ["S", "4i", 0.3705, 0, 0.2865]], "relaxed_in": "r²SCAN", "starting_structure": "a calculated one, made by putting other elements into a structure from the Materials Project or the Crystallography Open Database and relaxing it with the learned potential PET-OMat"}, "values": {"static_permittivity": 50.7, "electronic_permittivity": 7.03, "ionic_permittivity": 43.6, "refractive_index": 2.65, "principal_refractive_indices": [2.139, 2.743, 2.997], "birefringence": 0.858, "reflectance_below_the_gap": 0.204, "electronic_polarisability_Å3_per_formula_unit": 32.8, "static_permittivity_tensor": [[18.9, 0, 8.9], [0, 109, 0], [8.9, 0, 23.6]], "electronic_permittivity_tensor": [[6.42, 0, 1.43], [0, 8.98, 0], [1.43, 0, 5.68]], "born_charges_e": [{"site": "Sr", "mean": 2.83, "tensor": [[2.65, 0, 0.48], [0, 2.69, 0], [0.05, 0, 3.16]]}, {"site": "Bi", "mean": 4.38, "tensor": [[3.84, 0, 0.54], [0, 6.27, 0], [0.7, 0, 3.02]]}, {"site": "O", "mean": -2.44, "tensor": [[-2.3, 0, 0.47], [0, -2.14, 0], [0.71, 0, -2.88]]}, {"site": "S1", "mean": -3.3, "tensor": [[-3.18, 0, -0.94], [0, -4.64, 0], [-1.57, 0, -2.1]]}, {"site": "S2", "mean": -3.12, "tensor": [[-2.61, 0, -1.02], [0, -4.5, 0], [-0.66, 0, -2.25]]}], "infrared_active_frequencies_cm-1": [62, 76, 102, 116, 145, 153, 184, 221, 254, 318, 336, 533], "permittivity_that_each_adds": [20.9, 3.55, 12.2, 1.23, 1.66, 0.59, 2.47, 0.0, 0.05, 0.37, 0.23, 0.37], "other_optical_frequencies_cm-1": [51, 71, 85, 102, 117, 135, 155, 167, 251, 316, 338, 581], "highest_polar_longitudinal_frequency_cm-1": 599}, "ground_state": {"method": "r²SCAN", "program": "dft", "energy_above_hull_meV_per_atom": 0, "magnetic_order": "none"}, "notes_on_the_results": {"notes": ["Of the 43.6 that the ions add to the mean permittivity, 20.9 comes from the vibration at 62 cm⁻¹ (kinetic energy 42% Bi, 31% Sr and 24% S), 12.2 from that at 102 cm⁻¹ (61% S and 38% Sr) and 3.55 from that at 76 cm⁻¹ (59% S and 30% Sr). The polar vibrations' mean frequency, weighted by what each adds and taken over inverse squares, is 76 cm⁻¹.", "The lowest optical vibration's kinetic energy is 89% Bi, and the highest one's 94% O.", "The structure's symmetry forbids piezoelectricity."]}, "run_times": {"this_property": ["r²SCAN DFPT Γ-point phonons, permittivity and Born charges with their ground state (9 atoms, 81 k-points, further k-points of its own for the field's response): 54 s on 16 vCPUs (AMD EPYC).", "r²SCAN DFPT Γ-point phonons with their ground state (9 atoms, 300 k-points): 41 s on 16 vCPUs (AMD EPYC).", "Together these used 25 vCPU-minutes."]}}